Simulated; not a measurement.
{"material": "amorphous B₀.₈Si₀.₂O₀.₆₄N₀.₆₄ on GaAs", "family": "amorphous insulators on silicon, germanium and other cubic channels", "design": {"channel": "GaAs", "host": "B", "guest": "Si", "share": 0.2, "nitrogen": 0.5}, "what": "one periodic stack of amorphous B₀.₈Si₀.₂O₀.₆₄N₀.₆₄ and GaAs(001), with two interfaces", "formula": "Ga48As40B64N56O56Si16", "method": "A stack is periodic, with two abrupt interfaces on GaAs(001), and has no native oxide, interlayer, hydrogen or fixed charge. Both of the channel's faces end in Ga. The insulator has just enough extra anions to take the electrons of the faces' cut bonds. The insulator was melted and quenched between the faces by the learned potential PET-MAD, with every mass set to 25 u, under restraints that keep the channel whole, its back bonds free of anions, the anions apart and the film unpolarised. Then r²SCAN relaxed it for up to about eight steps at one k-point, with the channel's inner planes held, and lined up the two sides by the potentials at their atoms. The insulator's edges are medians over 6 cells of the glass alone, which PET-MAD quenched and r²SCAN relaxed. They are from PBE0 with 1/ε∞ of exact exchange, in one snapshot of PET-MAD's zero-point and 300 K vibrations. The channel's edges are HSE06's at r²SCAN's lattice, with the valence edge raised as spin–orbit coupling raises r²SCAN's. The code is our DFT code, but for the channel's lattice and spin–orbit shift and the glass's ε∞, which are VASP's.", "check_against_measurements": {"summary": "This method failed its check, against internal photoemission from one group on 12 channels and photoemission from seven groups on silicon. Between channels, a change in the insulator's conduction edge over the channel's valence edge was 0.68 eV off (root mean square), where 0.5 was allowed and predicting no change gives 0.70. A change of insulator was 0.69 eV off for electrons, against 0.64, and 0.87 for holes, against 0.92. Without silica, both were about twice as far off as predicting no change. Against internal photoemission, the conduction edges of insulators other than silica lay 0.5 eV too low on silicon, on average, and 0.5 eV too high on germanium. Barriers for holes were 0.7 eV too high on average, and Al₂O₃'s and HfO₂'s on silicon 0.9 to 2.3 eV too high. Nine of the alloy channels weren't compared, SiGe among them. The channel's gap, which the barrier for electrons subtracts, is unchecked, as are the density, the permittivity and the bonds.", "properties": {}}, "caveats": ["The potential feels no long-range field, and it sets where the ions near the interface end up, and so the interface's dipole. Melting eight pairs again in r²SCAN moved their mean barriers by up to 0.7 eV, and the standard errors leave that out.", "A stack has a gap if r²SCAN gives it over 0.3 eV at its one k-point. The others are averaged in, and the mean is unsound if they are the majority.", "By our own rule, a cell is partly crystallised if its cations' strongest Bragg peak is over half a perfect crystal's. Glassy ones have 0.15 to 0.4 of it, and some lie between.", "The hybrid's gaps of these glasses can miss those of real films by about 2 eV either way. Silica's is 9.9 eV against a measured 8.9 (Afanas'ev and Stesmans, 2000)."], "this_stack": {"electron_barrier_ev": null, "hole_barrier_ev": null, "r2scan_gap_at_one_k_point_ev": 0.055}, "mean_of_all_stacks": {"electron_barrier_ev": null, "hole_barrier_ev": null, "percent_with_a_gap": 20.0}, "partly_crystallised": false, "strongest_bragg_peak_of_the_cations": 0.138, "mean_atom_of_the_channel_faces": {"bonds_to_insulator_anions": 1.625, "bonds_to_insulator_cations": 0.125, "bonds_along_the_face": 0.25, "share_with_under_four_bonds": 0.188}, "largest_force_left_ev_angstrom": 0.406, "quench_ps": 13.8, "structure_from_learned_potential": {"lattice_angstrom": [[11.336, 0.0, 0.0], [0.0, 11.336, 0.0], [0.0, 0.0, 34.324]], "sites_fractional": [["Ga", 0.0066, 0.017, 0.4082], ["Ga", 0.1631, 0.1898, 0.4183], ["Ga", 0.026, 0.5232, 0.4174], ["Ga", 0.2693, 0.7643, 0.4071], ["Ga", 0.4971, 0.0009, 0.4078], ["Ga", 0.7314, 0.286, 0.4131], ["Ga", 0.4675, 0.4699, 0.4033], ["Ga", 0.7788, 0.7889, 0.415], ["As", 0.1251, 0.3754, 0.3736], ["As", 0.3611, 0.1325, 0.3745], ["As", 0.1288, 0.8816, 0.3687], ["As", 0.377, 0.6277, 0.3676], ["As", 0.6174, 0.3804, 0.3641], ["As", 0.8615, 0.1391, 0.3741], ["As", 0.6351, 0.8828, 0.3703], ["As", 0.8779, 0.6307, 0.3763], ["Ga", 0.9977, 0.2578, 0.332], ["Ga", 0.2555, 0.005, 0.3295], ["Ga", 0.9999, 0.7493, 0.3316], ["Ga", 0.2444, 0.4937, 0.3296], ["Ga", 0.4892, 0.2422, 0.3293], ["Ga", 0.7534, 0.0075, 0.3297], ["Ga", 0.5092, 0.7554, 0.3296], ["Ga", 0.757, 0.511, 0.3306], ["As", 0.125, 0.125, 0.289], ["As", 0.375, 0.375, 0.289], ["As", 0.125, 0.625, 0.289], ["As", 0.375, 0.875, 0.289], ["As", 0.625, 0.125, 0.289], ["As", 0.875, 0.375, 0.289], ["As", 0.625, 0.625, 0.289], ["As", 0.875, 0.875, 0.289], ["Ga", 0.0, 0.0, 0.2477], ["Ga", 0.25, 0.25, 0.2477], ["Ga", 0.0, 0.5, 0.2477], ["Ga", 0.25, 0.75, 0.2477], ["Ga", 0.5, 0.0, 0.2477], ["Ga", 0.75, 0.25, 0.2477], ["Ga", 0.5, 0.5, 0.2477], ["Ga", 0.75, 0.75, 0.2477], ["As", 0.125, 0.375, 0.2064], ["As", 0.375, 0.125, 0.2064], ["As", 0.125, 0.875, 0.2064], ["As", 0.375, 0.625, 0.2064], ["As", 0.625, 0.375, 0.2064], ["As", 0.875, 0.125, 0.2064], ["As", 0.625, 0.875, 0.2064], ["As", 0.875, 0.625, 0.2064], ["Ga", 0.0, 0.25, 0.1651], ["Ga", 0.25, 0.0, 0.1651], ["Ga", 0.0, 0.75, 0.1651], ["Ga", 0.25, 0.5, 0.1651], ["Ga", 0.5, 0.25, 0.1651], ["Ga", 0.75, 0.0, 0.1651], ["Ga", 0.5, 0.75, 0.1651], ["Ga", 0.75, 0.5, 0.1651], ["As", 0.125, 0.125, 0.1239], ["As", 0.375, 0.375, 0.1239], ["As", 0.125, 0.625, 0.1239], ["As", 0.375, 0.875, 0.1239], ["As", 0.625, 0.125, 0.1239], ["As", 0.875, 0.375, 0.1239], ["As", 0.625, 0.625, 0.1239], ["As", 0.875, 0.875, 0.1239], ["Ga", 0.0029, 0.9981, 0.082], ["Ga", 0.2525, 0.2508, 0.081], ["Ga", 0.9973, 0.503, 0.0852], ["Ga", 0.2618, 0.7383, 0.0836], ["Ga", 0.4988, 0.0052, 0.0825], ["Ga", 0.7585, 0.2394, 0.0812], ["Ga", 0.5051, 0.4959, 0.0809], ["Ga", 0.7473, 0.7518, 0.0809], ["As", 0.1161, 0.3785, 0.0448], ["As", 0.383, 0.1298, 0.0373], ["As", 0.1523, 0.88, 0.0465], ["As", 0.3797, 0.6173, 0.0354], ["As", 0.6305, 0.3642, 0.0419], ["As", 0.8824, 0.113, 0.0379], ["As", 0.6229, 0.8848, 0.0405], ["As", 0.8788, 0.6196, 0.0412], ["Ga", 0.9991, 0.2559, 0.9995], ["Ga", 0.2887, 0.9751, 0.9977], ["Ga", 0.0337, 0.7431, 0.0124], ["Ga", 0.2268, 0.4964, 0.9989], ["Ga", 0.5393, 0.2212, 0.9954], ["Ga", 0.7418, 0.0093, 0.9921], ["Ga", 0.4435, 0.8138, 0.0096], ["Ga", 0.7798, 0.4597, 0.003], ["N", 0.2329, 0.2294, 0.9132], ["B", 0.6751, 0.4813, 0.9282], ["O", 0.0581, 0.5284, 0.6605], ["O", 0.9321, 0.9149, 0.536], ["N", 0.8932, 0.3865, 0.8095], ["N", 0.3451, 0.9441, 0.5089], ["B", 0.4932, 0.5324, 0.6572], ["B", 0.9757, 0.4468, 0.8849], ["O", 0.4158, 0.2226, 0.466], ["O", 0.0058, 0.3677, 0.6185], ["B", 0.4506, 0.3184, 0.5701], ["N", 0.143, 0.0298, 0.5353], ["N", 0.5697, 0.079, 0.4512], ["B", 0.9147, 0.9846, 0.8773], ["O", 0.2939, 0.7342, 0.6832], ["O", 0.9071, 0.7047, 0.9463], ["N", 0.7002, 0.2953, 0.6075], ["O", 0.6878, 0.5286, 0.9628], ["B", 0.8952, 0.2853, 0.7827], ["B", 0.7377, 0.8941, 0.9218], ["N", 0.2647, 0.9487, 0.6956], ["B", 0.8102, 0.6805, 0.7425], ["Si", 0.0727, 0.8939, 0.5321], ["B", 0.4543, 0.1678, 0.6422], ["N", 0.4572, 0.7667, 0.7326], ["N", 0.1276, 0.2253, 0.9674], ["N", 0.2571, 0.8629, 0.6262], ["N", 0.2518, 0.214, 0.8247], ["N", 0.2443, 0.0771, 0.7668], ["B", 0.1984, 0.1193, 0.8038], ["O", 0.3725, 0.3555, 0.8558], ["N", 0.762, 0.0333, 0.4926], ["O", 0.6927, 0.6732, 0.7341], ["B", 0.6825, 0.1786, 0.6232], ["Si", 0.0058, 0.7861, 0.7224], ["B", 0.886, 0.3975, 0.4648], ["N", 0.1492, 0.835, 0.8344], ["B", 0.1193, 0.1018, 0.5723], ["N", 0.6305, 0.8234, 0.6749], ["N", 0.4884, 0.8901, 0.7968], ["B", 0.9995, 0.2889, 0.5877], ["Si", 0.3749, 0.8421, 0.4728], ["N", 0.775, 0.0879, 0.63], ["B", 0.0677, 0.8029, 0.8647], ["N", 0.766, 0.8701, 0.9615], ["B", 0.397, 0.7017, 0.7013], ["Si", 0.7396, 0.0495, 0.8637], ["N", 0.8289, 0.3223, 0.7491], ["B", 0.8014, 0.9817, 0.6083], ["N", 0.2741, 0.7379, 0.463], ["O", 0.134, 0.6882, 0.6162], ["B", 0.6694, 0.4107, 0.8757], ["B", 0.598, 0.8669, 0.6425], ["O", 0.5708, 0.1432, 0.6349], ["O", 0.4184, 0.1385, 0.878], ["O", 0.1379, 0.0476, 0.6076], ["O", 0.8694, 0.7846, 0.7382], ["B", 0.7079, 0.4338, 0.6674], ["N", 0.6324, 0.1427, 0.8821], ["B", 0.9835, 0.8443, 0.462], ["B", 0.4698, 0.9239, 0.5201], ["N", 0.8101, 0.9727, 0.8998], ["N", 0.3279, 0.3532, 0.5784], ["O", 0.2263, 0.4249, 0.9514], ["Si", 0.8055, 0.4529, 0.7739], ["B", 0.0958, 0.6035, 0.8507], ["N", 0.8909, 0.2902, 0.5653], ["N", 0.7355, 0.9648, 0.5723], ["O", 0.633, 0.719, 0.8513], ["O", 0.3717, 0.4156, 0.4401], ["B", 0.9685, 0.0984, 0.7016], ["B", 0.2494, 0.3911, 0.5508], ["O", 0.7159, 0.3399, 0.6909], ["N", 0.9938, 0.7844, 0.6715], ["O", 0.4169, 0.2814, 0.6439], ["B", 0.2705, 0.0112, 0.5346], ["N", 0.0664, 0.4942, 0.7804], ["N", 0.0719, 0.8133, 0.4874], ["N", 0.5129, 0.8289, 0.4955], ["O", 0.5282, 0.089, 0.8212], ["Si", 0.7917, 0.9324, 0.5268], ["O", 0.8038, 0.5023, 0.6579], ["O", 0.5093, 0.2783, 0.9445], ["N", 0.0057, 0.4381, 0.4634], ["O", 0.0637, 0.6609, 0.7363], ["O", 0.7976, 0.4733, 0.5883], ["B", 0.3984, 0.8466, 0.8239], ["B", 0.8362, 0.0891, 0.6666], ["N", 0.4911, 0.6249, 0.6855], ["N", 0.6518, 0.5294, 0.8899], ["N", 0.3245, 0.7861, 0.795], ["B", 0.8779, 0.8147, 0.9632], ["O", 0.7244, 0.811, 0.5134], ["O", 0.1514, 0.6524, 0.9768], ["N", 0.1818, 0.4276, 0.5236], ["N", 0.9139, 0.9965, 0.6794], ["Si", 0.327, 0.3825, 0.6285], ["N", 0.5964, 0.4594, 0.6462], ["Si", 0.1623, 0.0059, 0.7301], ["B", 0.6055, 0.3883, 0.612], ["B", 0.8742, 0.6359, 0.9159], ["O", 0.0881, 0.2167, 0.5756], ["N", 0.019, 0.9175, 0.8733], ["O", 0.1437, 0.8173, 0.5644], ["O", 0.6723, 0.4826, 0.7865], ["O", 0.3798, 0.1253, 0.713], ["B", 0.1958, 0.1425, 0.9437], ["O", 0.9058, 0.6309, 0.6157], ["B", 0.15, 0.7284, 0.4651], ["N", 0.6609, 0.1329, 0.968], ["O", 0.6096, 0.2896, 0.4493], ["Si", 0.3537, 0.3325, 0.8061], ["N", 0.3911, 0.8446, 0.8647], ["B", 0.3357, 0.3111, 0.4564], ["N", 0.212, 0.2831, 0.4608], ["B", 0.0866, 0.4246, 0.6422], ["B", 0.5647, 0.9734, 0.8151], ["O", 0.1964, 0.3766, 0.6456], ["N", 0.8799, 0.3514, 0.9765], ["N", 0.9083, 0.5141, 0.9124], ["O", 0.9488, 0.1824, 0.7891], ["N", 0.6649, 0.9373, 0.8383], ["B", 0.1935, 0.3116, 0.9437], ["N", 0.7135, 0.3524, 0.9141], ["B", 0.8343, 0.5361, 0.6206], ["O", 0.4878, 0.3966, 0.7968], ["Si", 0.8672, 0.3746, 0.9291], ["N", 0.8847, 0.0766, 0.8481], ["B", 0.9733, 0.1116, 0.8205], ["B", 0.6125, 0.9572, 0.5756], ["N", 0.3712, 0.0705, 0.6462], ["N", 0.2787, 0.7567, 0.9249], ["B", 0.8064, 0.2791, 0.711], ["B", 0.0977, 0.9514, 0.8403], ["B", 0.6429, 0.8355, 0.8632], ["B", 0.5954, 0.4147, 0.8082], ["B", 0.3349, 0.8037, 0.8941], ["N", 0.0427, 0.4874, 0.8522], ["O", 0.5309, 0.4017, 0.5807], ["O", 0.0171, 0.2565, 0.5079], ["N", 0.1802, 0.6288, 0.8207], ["N", 0.8727, 0.5759, 0.755], ["B", 0.4495, 0.095, 0.5589], ["N", 0.3302, 0.0627, 0.5688], ["Si", 0.2775, 0.01, 0.613], ["B", 0.3348, 0.1533, 0.7498], ["B", 0.1794, 0.7905, 0.6022], ["O", 0.374, 0.2547, 0.7645], ["B", 0.0024, 0.5759, 0.7566], ["Si", 0.6277, 0.2144, 0.9275], ["O", 0.6446, 0.3612, 0.842], ["Si", 0.0207, 0.6589, 0.643], ["O", 0.8227, 0.4051, 0.431], ["O", 0.488, 0.2096, 0.5578], ["N", 0.8622, 0.179, 0.6948], ["B", 0.0027, 0.4482, 0.8142], ["B", 0.5234, 0.1265, 0.8602], ["N", 0.0913, 0.06, 0.821], ["O", 0.0971, 0.6649, 0.4358], ["B", 0.3394, 0.0473, 0.6862], ["O", 0.5615, 0.907, 0.609], ["B", 0.6355, 0.7945, 0.486], ["B", 0.4242, 0.814, 0.7694], ["Si", 0.3104, 0.2337, 0.8709], ["O", 0.0509, 0.6889, 0.8761], ["B", 0.9122, 0.2951, 0.5234], ["B", 0.2684, 0.8464, 0.6693], ["O", 0.6389, 0.8497, 0.9037], ["B", 0.932, 0.8921, 0.6573], ["O", 0.2337, 0.0317, 0.9513], ["O", 0.3867, 0.5065, 0.6394], ["Si", 0.1079, 0.3547, 0.4884], ["O", 0.8351, 0.3483, 0.4981], ["B", 0.2182, 0.749, 0.8134], ["B", 0.7963, 0.3505, 0.5864], ["B", 0.2126, 0.705, 0.95], ["O", 0.7992, 0.6852, 0.8886], ["O", 0.6632, 0.7494, 0.4506], ["N", 0.5288, 0.9997, 0.5467], ["O", 0.0833, 0.8888, 0.7419], ["O", 0.2734, 0.4473, 0.7916], ["N", 0.9123, 0.8848, 0.4349], ["B", 0.6683, 0.0527, 0.4723], ["O", 0.3906, 0.8873, 0.4272], ["O", 0.8784, 0.8951, 0.6205], ["B", 0.6918, 0.6444, 0.8761], ["N", 0.083, 0.1153, 0.7113], ["B", 0.5319, 0.2035, 0.4561], ["B", 0.1861, 0.5219, 0.7955], ["O", 0.967, 0.8609, 0.9843], ["O", 0.9593, 0.3277, 0.8949], ["Si", 0.5865, 0.7254, 0.7084]]}, "structure_after_r2scan": {"lattice_angstrom": [[11.336, 0.0, 0.0], [0.0, 11.336, 0.0], [0.0, 0.0, 34.324]], "sites_fractional": [["Ga", 0.9874, 0.9959, 0.4098], ["Ga", 0.1257, 0.1338, 0.4471], ["Ga", 0.022, 0.5246, 0.4195], ["Ga", 0.2697, 0.7643, 0.4074], ["Ga", 0.494, 0.0024, 0.4077], ["Ga", 0.7189, 0.2894, 0.415], ["Ga", 0.4641, 0.4616, 0.4051], ["Ga", 0.7684, 0.7771, 0.4164], ["As", 0.1233, 0.3862, 0.3728], ["As", 0.3594, 0.1346, 0.3732], ["As", 0.1263, 0.8796, 0.3698], ["As", 0.3797, 0.6269, 0.3695], ["As", 0.6127, 0.378, 0.3633], ["As", 0.8597, 0.1398, 0.3773], ["As", 0.6335, 0.8814, 0.3708], ["As", 0.8755, 0.627, 0.3753], ["Ga", 0.0, 0.2534, 0.3334], ["Ga", 0.2536, 0.0047, 0.3299], ["Ga", 0.999, 0.7481, 0.3315], ["Ga", 0.248, 0.4978, 0.3298], ["Ga", 0.4875, 0.2383, 0.3287], ["Ga", 0.7545, 0.0077, 0.3307], ["Ga", 0.5079, 0.7543, 0.33], ["Ga", 0.7548, 0.5073, 0.3304], ["As", 0.125, 0.125, 0.289], ["As", 0.375, 0.375, 0.289], ["As", 0.125, 0.625, 0.289], ["As", 0.375, 0.875, 0.289], ["As", 0.625, 0.125, 0.289], ["As", 0.875, 0.375, 0.289], ["As", 0.625, 0.625, 0.289], ["As", 0.875, 0.875, 0.289], ["Ga", 0.0, 0.0, 0.2477], ["Ga", 0.25, 0.25, 0.2477], ["Ga", 0.0, 0.5, 0.2477], ["Ga", 0.25, 0.75, 0.2477], ["Ga", 0.5, 0.0, 0.2477], ["Ga", 0.75, 0.25, 0.2477], ["Ga", 0.5, 0.5, 0.2477], ["Ga", 0.75, 0.75, 0.2477], ["As", 0.125, 0.375, 0.2064], ["As", 0.375, 0.125, 0.2064], ["As", 0.125, 0.875, 0.2064], ["As", 0.375, 0.625, 0.2064], ["As", 0.625, 0.375, 0.2064], ["As", 0.875, 0.125, 0.2064], ["As", 0.625, 0.875, 0.2064], ["As", 0.875, 0.625, 0.2064], ["Ga", 0.0, 0.25, 0.1651], ["Ga", 0.25, 0.0, 0.1651], ["Ga", 0.0, 0.75, 0.1651], ["Ga", 0.25, 0.5, 0.1651], ["Ga", 0.5, 0.25, 0.1651], ["Ga", 0.75, 0.0, 0.1651], ["Ga", 0.5, 0.75, 0.1651], ["Ga", 0.75, 0.5, 0.1651], ["As", 0.125, 0.125, 0.1239], ["As", 0.375, 0.375, 0.1239], ["As", 0.125, 0.625, 0.1239], ["As", 0.375, 0.875, 0.1239], ["As", 0.625, 0.125, 0.1239], ["As", 0.875, 0.375, 0.1239], ["As", 0.625, 0.625, 0.1239], ["As", 0.875, 0.875, 0.1239], ["Ga", 0.0035, 0.9974, 0.082], ["Ga", 0.253, 0.2494, 0.0813], ["Ga", 0.9977, 0.502, 0.0848], ["Ga", 0.2602, 0.7399, 0.0829], ["Ga", 0.4988, 0.0028, 0.0831], ["Ga", 0.7593, 0.2376, 0.0813], ["Ga", 0.5042, 0.4955, 0.081], ["Ga", 0.749, 0.7488, 0.0811], ["As", 0.1171, 0.3755, 0.0444], ["As", 0.3795, 0.1253, 0.0385], ["As", 0.1492, 0.8809, 0.045], ["As", 0.3787, 0.6162, 0.0356], ["As", 0.6278, 0.3605, 0.0429], ["As", 0.8805, 0.1089, 0.0375], ["As", 0.621, 0.8791, 0.0422], ["As", 0.8774, 0.6171, 0.0407], ["Ga", 0.9954, 0.255, 0.9996], ["Ga", 0.2896, 0.971, 0.9965], ["Ga", 0.0301, 0.7423, 0.0114], ["Ga", 0.2248, 0.4983, 0.9986], ["Ga", 0.5371, 0.2135, 0.9981], ["Ga", 0.7372, 0.9967, 0.9934], ["Ga", 0.4439, 0.8114, 0.0083], ["Ga", 0.7755, 0.4567, 0.0037], ["N", 0.231, 0.2326, 0.9123], ["B", 0.6602, 0.4685, 0.9308], ["O", 0.0499, 0.5216, 0.6589], ["O", 0.9269, 0.9205, 0.5349], ["N", 0.8868, 0.365, 0.8099], ["N", 0.3433, 0.9452, 0.5092], ["B", 0.4868, 0.5263, 0.6561], ["B", 0.9607, 0.4293, 0.884], ["O", 0.3987, 0.2154, 0.4627], ["O", 0.9953, 0.3626, 0.617], ["B", 0.4462, 0.3108, 0.5691], ["N", 0.1403, 0.0294, 0.5347], ["N", 0.5664, 0.086, 0.4503], ["B", 0.892, 0.9538, 0.8789], ["O", 0.2864, 0.7277, 0.6826], ["O", 0.8894, 0.6872, 0.9448], ["N", 0.6928, 0.2864, 0.6076], ["O", 0.677, 0.5188, 0.9646], ["B", 0.8708, 0.2621, 0.7847], ["B", 0.7156, 0.873, 0.9261], ["N", 0.2525, 0.9408, 0.6964], ["B", 0.7984, 0.6588, 0.7431], ["Si", 0.0667, 0.8945, 0.5322], ["B", 0.4444, 0.1625, 0.6434], ["N", 0.4472, 0.7548, 0.7334], ["N", 0.1232, 0.2264, 0.9657], ["N", 0.2464, 0.8598, 0.6268], ["N", 0.2146, 0.1379, 0.836], ["N", 0.2207, 0.0565, 0.7681], ["B", 0.1671, 0.0752, 0.8058], ["O", 0.305, 0.3492, 0.8427], ["N", 0.7585, 0.0414, 0.4923], ["O", 0.6801, 0.6533, 0.7358], ["B", 0.6733, 0.1713, 0.6241], ["Si", 0.9934, 0.7624, 0.7219], ["B", 0.8749, 0.3967, 0.4653], ["N", 0.1437, 0.8157, 0.8402], ["B", 0.1148, 0.1012, 0.5716], ["N", 0.6321, 0.8179, 0.679], ["N", 0.4713, 0.889, 0.7953], ["B", 0.9913, 0.2836, 0.5862], ["Si", 0.3721, 0.8433, 0.4731], ["N", 0.766, 0.0805, 0.6316], ["B", 0.0581, 0.779, 0.869], ["N", 0.7531, 0.85, 0.9653], ["B", 0.3898, 0.6948, 0.7006], ["Si", 0.7183, 0.0241, 0.8671], ["N", 0.7954, 0.3022, 0.7532], ["B", 0.7979, 0.9782, 0.6086], ["N", 0.2709, 0.7391, 0.4631], ["O", 0.1247, 0.6846, 0.6156], ["B", 0.6516, 0.3961, 0.8792], ["B", 0.6018, 0.8575, 0.6456], ["O", 0.5615, 0.1376, 0.6368], ["O", 0.422, 0.1768, 0.8723], ["O", 0.1308, 0.048, 0.6072], ["O", 0.859, 0.7625, 0.739], ["B", 0.7, 0.4255, 0.6667], ["N", 0.6227, 0.1286, 0.8846], ["B", 0.9756, 0.8318, 0.4639], ["B", 0.4667, 0.9191, 0.5215], ["N", 0.7894, 0.947, 0.9028], ["N", 0.323, 0.3463, 0.5768], ["O", 0.223, 0.4264, 0.9509], ["Si", 0.7946, 0.4362, 0.7767], ["B", 0.0838, 0.5833, 0.851], ["N", 0.8822, 0.2804, 0.5642], ["N", 0.7327, 0.9654, 0.5724], ["O", 0.5923, 0.7034, 0.8585], ["O", 0.3486, 0.406, 0.4356], ["B", 0.9413, 0.0797, 0.7063], ["B", 0.2443, 0.3839, 0.5494], ["O", 0.7065, 0.3334, 0.6914], ["N", 0.9812, 0.7721, 0.6715], ["O", 0.4055, 0.2754, 0.6436], ["B", 0.2677, 0.0092, 0.5355], ["N", 0.0578, 0.4731, 0.7801], ["N", 0.0681, 0.8102, 0.4886], ["N", 0.509, 0.8267, 0.4957], ["O", 0.5276, 0.085, 0.8206], ["Si", 0.7858, 0.9384, 0.5263], ["O", 0.7972, 0.4911, 0.6564], ["O", 0.4993, 0.2629, 0.9471], ["N", 0.9945, 0.4387, 0.4648], ["O", 0.0508, 0.6359, 0.7346], ["O", 0.7887, 0.4633, 0.5868], ["B", 0.3853, 0.8429, 0.8236], ["B", 0.8201, 0.0775, 0.6689], ["N", 0.4848, 0.6194, 0.6842], ["N", 0.6307, 0.513, 0.8928], ["N", 0.3122, 0.7749, 0.7965], ["B", 0.8668, 0.7971, 0.9624], ["O", 0.7217, 0.8164, 0.5119], ["O", 0.1493, 0.651, 0.9767], ["N", 0.1741, 0.4242, 0.5233], ["N", 0.8953, 0.9807, 0.6822], ["Si", 0.3195, 0.3776, 0.6269], ["N", 0.589, 0.4515, 0.6457], ["Si", 0.1471, 0.9813, 0.731], ["B", 0.5987, 0.3806, 0.6116], ["B", 0.8552, 0.6215, 0.9138], ["O", 0.0835, 0.2161, 0.5741], ["N", 0.9981, 0.8894, 0.8757], ["O", 0.1329, 0.8182, 0.5652], ["O", 0.6703, 0.4787, 0.7948], ["O", 0.3504, 0.1276, 0.716], ["B", 0.1963, 0.1445, 0.9433], ["O", 0.8964, 0.622, 0.614], ["B", 0.1474, 0.7277, 0.4659], ["N", 0.6572, 0.1233, 0.9705], ["O", 0.5885, 0.2989, 0.4487], ["Si", 0.3461, 0.3614, 0.7975], ["N", 0.389, 0.8479, 0.8646], ["B", 0.3178, 0.3017, 0.4524], ["N", 0.1938, 0.2747, 0.4601], ["B", 0.0779, 0.4192, 0.6399], ["B", 0.549, 0.9638, 0.8168], ["O", 0.1877, 0.3706, 0.6429], ["N", 0.8742, 0.3476, 0.9772], ["N", 0.8899, 0.4994, 0.9098], ["O", 0.9154, 0.1538, 0.7894], ["N", 0.6331, 0.9181, 0.8442], ["B", 0.1901, 0.3144, 0.9428], ["N", 0.7001, 0.3381, 0.9166], ["B", 0.8261, 0.5257, 0.619], ["O", 0.4843, 0.3929, 0.7946], ["Si", 0.8543, 0.3635, 0.9294], ["N", 0.8594, 0.0431, 0.8486], ["B", 0.94, 0.0764, 0.8189], ["B", 0.6112, 0.9496, 0.5777], ["N", 0.3603, 0.0659, 0.6487], ["N", 0.2719, 0.759, 0.9242], ["B", 0.783, 0.2654, 0.714], ["B", 0.0726, 0.9209, 0.8422], ["B", 0.602, 0.8208, 0.8699], ["B", 0.5887, 0.4069, 0.8116], ["B", 0.3283, 0.8053, 0.8934], ["N", 0.0341, 0.4663, 0.8522], ["O", 0.5252, 0.3944, 0.5799], ["O", 0.0068, 0.2483, 0.5058], ["N", 0.1657, 0.6139, 0.8205], ["N", 0.8618, 0.5539, 0.7555], ["B", 0.4457, 0.0866, 0.5606], ["N", 0.3257, 0.0573, 0.5704], ["Si", 0.2687, 0.007, 0.6141], ["B", 0.3026, 0.143, 0.7527], ["B", 0.1697, 0.7882, 0.6025], ["O", 0.3276, 0.2451, 0.7717], ["B", 0.9907, 0.5514, 0.7556], ["Si", 0.6182, 0.2003, 0.9297], ["O", 0.6206, 0.3465, 0.8453], ["Si", 0.0107, 0.6507, 0.6412], ["O", 0.811, 0.4087, 0.432], ["O", 0.4841, 0.2012, 0.5577], ["N", 0.8393, 0.1615, 0.6996], ["B", 0.9969, 0.4265, 0.8143], ["B", 0.5226, 0.1322, 0.8582], ["N", 0.054, 0.0186, 0.8173], ["O", 0.0918, 0.6635, 0.4373], ["B", 0.3221, 0.0447, 0.6881], ["O", 0.5671, 0.8962, 0.6117], ["B", 0.6303, 0.7912, 0.4863], ["B", 0.4114, 0.8039, 0.7699], ["Si", 0.2889, 0.2242, 0.8665], ["O", 0.0412, 0.6638, 0.8785], ["B", 0.9009, 0.2853, 0.5225], ["B", 0.26, 0.8394, 0.6693], ["O", 0.6102, 0.8361, 0.9106], ["B", 0.9199, 0.8806, 0.6582], ["O", 0.2376, 0.0358, 0.9508], ["O", 0.3797, 0.5007, 0.6383], ["Si", 0.0957, 0.3542, 0.4891], ["O", 0.8245, 0.3417, 0.4977], ["B", 0.209, 0.734, 0.8161], ["B", 0.787, 0.3407, 0.5856], ["B", 0.2068, 0.7041, 0.9489], ["O", 0.775, 0.6708, 0.8878], ["O", 0.6549, 0.7364, 0.4519], ["N", 0.5231, 0.9886, 0.5501], ["O", 0.0736, 0.8622, 0.7421], ["O", 0.2761, 0.4723, 0.7787], ["N", 0.9011, 0.8691, 0.4371], ["B", 0.665, 0.0609, 0.4717], ["O", 0.3869, 0.8901, 0.4274], ["O", 0.8746, 0.8905, 0.6205], ["B", 0.6643, 0.63, 0.8788], ["N", 0.0595, 0.0894, 0.7145], ["B", 0.5178, 0.2058, 0.4547], ["B", 0.1738, 0.5205, 0.7915], ["O", 0.9626, 0.8477, 0.9791], ["O", 0.9467, 0.3108, 0.8964], ["Si", 0.5786, 0.7149, 0.7097]]}, "definitions": "The barrier for holes is the channel's valence edge less the insulator's, and that for electrons is the insulator's conduction edge less the channel's. By our own rule, the glass's valence edge passes over one filled level for every 20 anions, which in oxides usually puts it 0.2 to 0.7 eV under the highest, and with nitrogen can put it further. Its conduction edge passes over up to as many empty levels that are spread over fewer than ten atoms.", "notes_on_the_results": {"why_null": "Most of this design's stacks have no gap, so charge can cross their interfaces and pin the line-up. The mean barriers are left null, as are those of each stack with no gap."}, "run_times": ["r²SCAN and HSE06 on the channel's crystal in our DFT code (8 atoms): 46 s on 16 vCPUs (Intel Xeon).", "melt, quench and vibrations of the glass with PET-MAD, 6 runs (139 atoms): 1,446 to 3,220 s each on 4 vCPUs (AMD EPYC, Intel Xeon).", "r²SCAN relaxation of the glass in our DFT code, 6 runs (139 atoms): 175 to 737 s each on 16 vCPUs (AMD EPYC, Intel Xeon).", "levels of the glass in our DFT code, once with HSE06 and twice with dielectric-dependent PBE0, 6 runs (139 atoms): 303 to 923 s each on 16 vCPUs (AMD EPYC, Intel Xeon).", "melt and quench of the insulator on the channel with PET-MAD, 10 runs (280 atoms): 1,276 to 3,582 s each on 16 vCPUs (AMD EPYC).", "r²SCAN relaxation of the stack in our DFT code, 10 runs (280 atoms): 317 to 791 s each on 16 vCPUs (AMD EPYC, Intel Xeon)."]}